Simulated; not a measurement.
{"material": "amorphous Al₀.₆Si₀.₄O₁.₇ on GaN", "family": "amorphous insulators on GaN and silicon carbide", "design": {"channel": "GaN", "host": "Al", "guest": "Si", "share": 0.4, "nitrogen": 0}, "what": "one cell of amorphous Al₀.₆Si₀.₄O₁.₇", "formula": "Al26O73Si17", "method": "Quenched from the melt with the learned potential PET-MAD, which also gave the vibrations, and relaxed with its cell in r²SCAN (our DFT code). The gap with vibrations is from one snapshot, so its difference from the gap at rest is noisy. A gap is at Γ. It passes over one filled level for every 20 anions, and up to as many empty ones that are spread over fewer than ten atoms. The optical permittivity is from r²SCAN in VASP.", "check_against_measurements": {"summary": "Barriers for holes were compared with 18 photoemission values from three groups, mostly of simple oxides on GaN. A change of insulator within one group's values was 0.63 eV off, against 1.03 eV for predicting no change, but among the metal oxides alone it was hardly better than predicting no change. Barriers for electrons failed the same check (1.6 eV off, no better than no change), and oxynitrides, the interface's own dipole and the other properties are unchecked.", "properties": {"barrier for holes": {"bar": "missed, with an error in a change of 0.63 eV, where 0.5 was allowed and predicting no change gives 1.03", "least_change_taken_as_resolved": "0.65 eV"}}, "failed": {"barrier for electrons": "an error in a change of 1.63 eV, against a bar of 0.50 and 1.60 for predicting no change"}}, "known_limit": "Against 12 measured cases on GaN and SiC, ten of this method's conduction edges were within about 0.8 eV, as often high as low. MgO's was about 3 eV too low, and that of an oxide of Al and Ti 1.5 eV too high. So a change in the barrier for electrons between insulators was no better than predicting none.", "caveats": ["By our own rule, a cell is partly crystallised if its cations' strongest Bragg peak is over half a perfect crystal's. Glassy ones have 0.15 to 0.4 of it, and some lie between.", "The hybrid's gaps of these glasses can miss those of real films by about 2 eV either way. Silica's is 9.9 eV against a measured 8.9 (Afanas'ev and Stesmans, 2000), and MgO's barriers on GaN are 2.3 eV for holes and 0.1 for electrons, against a measured 1.2 and 2.8 (Supardan and colleagues, 2019)."], "quench_ps": 13.8, "partly_crystallised": false, "density_g_cm3": 2.517, "optical_permittivity_zz": 2.374, "gap_ev": {"r2scan": 4.791, "hse06": 5.903, "dielectric_dependent_pbe0": 8.409, "dielectric_dependent_pbe0_with_vibrations": 8.088}, "cations": {"Al": {"anions_around": 4.192, "median_bond_angstrom": 1.792}, "Si": {"anions_around": 4.0, "median_bond_angstrom": 1.613}}, "largest_force_left_ev_angstrom": 0.032, "structure_from_learned_potential": {"lattice_angstrom": [[11.629, 0.0, 0.0], [0.0, 11.629, 0.0], [0.0, 0.0, 11.629]], "sites_fractional": [["O", 0.1148, 0.052, 0.1271], ["Al", 0.4734, 0.3662, 0.2246], ["O", 0.4308, 0.2607, 0.9674], ["O", 0.6558, 0.1383, 0.6825], ["Al", 0.0564, 0.2648, 0.93], ["O", 0.8682, 0.007, 0.1023], ["Si", 0.9424, 0.8797, 0.3896], ["Si", 0.1067, 0.6533, 0.7826], ["Si", 0.698, 0.4715, 0.5937], ["O", 0.2873, 0.34, 0.7643], ["O", 0.0211, 0.409, 0.9057], ["Al", 0.3051, 0.5923, 0.9002], ["O", 0.0487, 0.4189, 0.172], ["Si", 0.4576, 0.1701, 0.0682], ["O", 0.894, 0.0919, 0.6144], ["Si", 0.0661, 0.5549, 0.2053], ["Al", 0.2044, 0.9603, 0.3733], ["Al", 0.9093, 0.9413, 0.6501], ["O", 0.6233, 0.9829, 0.2394], ["Si", 0.147, 0.5498, 0.4549], ["O", 0.124, 0.7544, 0.6965], ["O", 0.7183, 0.3362, 0.6335], ["O", 0.5393, 0.0694, 0.0214], ["O", 0.225, 0.5756, 0.7632], ["O", 0.7075, 0.9136, 0.9689], ["Si", 0.3782, 0.8412, 0.998], ["O", 0.6467, 0.0188, 0.5072], ["O", 0.0576, 0.9458, 0.3482], ["Si", 0.8313, 0.8878, 0.0443], ["O", 0.8229, 0.5161, 0.5558], ["O", 0.616, 0.474, 0.4811], ["Si", 0.2943, 0.1327, 0.5387], ["O", 0.9654, 0.8544, 0.5309], ["O", 0.2608, 0.0948, 0.41], ["O", 0.3065, 0.4661, 0.9812], ["O", 0.148, 0.7722, 0.1331], ["O", 0.2431, 0.6323, 0.5174], ["Al", 0.8488, 0.6985, 0.2163], ["Si", 0.2448, 0.0155, 0.1227], ["O", 0.3338, 0.1185, 0.1119], ["O", 0.9476, 0.2012, 0.2521], ["Al", 0.579, 0.592, 0.8174], ["Al", 0.0449, 0.7396, 0.029], ["O", 0.9372, 0.8263, 0.9789], ["Al", 0.9254, 0.323, 0.1512], ["Al", 0.1109, 0.8571, 0.5941], ["Si", 0.718, 0.4174, 0.9247], ["O", 0.4749, 0.8604, 0.1039], ["O", 0.8323, 0.9606, 0.3804], ["O", 0.6127, 0.5052, 0.9328], ["O", 0.9351, 0.3374, 0.4654], ["Al", 0.5472, 0.0343, 0.621], ["O", 0.4546, 0.6386, 0.4396], ["O", 0.1804, 0.1424, 0.6139], ["Al", 0.0537, 0.1172, 0.6866], ["Al", 0.8623, 0.2616, 0.3616], ["O", 0.976, 0.635, 0.1325], ["O", 0.815, 0.4746, 0.8445], ["O", 0.9856, 0.5907, 0.7719], ["O", 0.4048, 0.4818, 0.5886], ["Al", 0.3129, 0.3259, 0.9075], ["Al", 0.4797, 0.8001, 0.7484], ["O", 0.2718, 0.9252, 0.0189], ["Al", 0.6049, 0.959, 0.0929], ["Al", 0.3791, 0.3407, 0.6513], ["O", 0.4256, 0.6069, 0.8035], ["O", 0.3389, 0.2694, 0.5161], ["O", 0.4071, 0.8451, 0.8681], ["O", 0.9563, 0.3851, 0.6864], ["O", 0.3957, 0.7474, 0.6332], ["O", 0.8094, 0.3611, 0.2532], ["Si", 0.4832, 0.5104, 0.4674], ["O", 0.771, 0.5755, 0.2238], ["Al", 0.2219, 0.4019, 0.1005], ["Al", 0.3042, 0.3427, 0.3799], ["O", 0.4053, 0.0725, 0.5976], ["O", 0.9183, 0.7585, 0.33], ["O", 0.8071, 0.8918, 0.7386], ["O", 0.0564, 0.9654, 0.6873], ["O", 0.1986, 0.5597, 0.1457], ["Al", 0.3599, 0.7588, 0.4792], ["O", 0.7776, 0.7995, 0.136], ["Al", 0.9764, 0.1013, 0.1377], ["Al", 0.3348, 0.6061, 0.657], ["O", 0.7542, 0.1728, 0.4136], ["Al", 0.6848, 0.8746, 0.8142], ["O", 0.0423, 0.1753, 0.8179], ["Al", 0.7558, 0.1244, 0.56], ["O", 0.1913, 0.2891, 0.0003], ["O", 0.5646, 0.9254, 0.7229], ["O", 0.3451, 0.7179, 0.243], ["O", 0.3119, 0.3571, 0.2191], ["Si", 0.9467, 0.4605, 0.8039], ["O", 0.4326, 0.8646, 0.4003], ["O", 0.0895, 0.5977, 0.3336], ["Si", 0.6382, 0.2709, 0.7305], ["O", 0.2231, 0.8609, 0.4913], ["O", 0.5116, 0.2315, 0.1812], ["O", 0.0417, 0.5327, 0.5418], ["O", 0.1313, 0.6766, 0.92], ["Si", 0.2574, 0.6915, 0.1442], ["O", 0.7744, 0.4042, 0.0564], ["O", 0.1948, 0.4265, 0.4207], ["Al", 0.4142, 0.855, 0.2564], ["O", 0.4418, 0.4115, 0.3725], ["O", 0.6837, 0.2963, 0.8604], ["Al", 0.6994, 0.0224, 0.3612], ["O", 0.5085, 0.3009, 0.7081], ["O", 0.6092, 0.7401, 0.8144], ["O", 0.3344, 0.7008, 0.0199], ["Si", 0.9398, 0.4389, 0.5581], ["O", 0.5892, 0.4507, 0.193], ["O", 0.6331, 0.541, 0.6905], ["Si", 0.7245, 0.4547, 0.185], ["O", 0.962, 0.2258, 0.0431], ["O", 0.2839, 0.9428, 0.2401]]}, "structure_after_r2scan": {"lattice_angstrom": [[11.327, -0.254, -0.444], [-0.254, 12.121, -0.059], [-0.444, -0.059, 11.298]], "sites_fractional": [["O", 0.121, 0.0574, 0.1298], ["Al", 0.4748, 0.3588, 0.2279], ["O", 0.4457, 0.2761, 0.997], ["O", 0.6743, 0.1716, 0.6616], ["Al", 0.0619, 0.2621, 0.9262], ["O", 0.8663, 0.0094, 0.1272], ["Si", 0.9377, 0.87, 0.3859], ["Si", 0.1043, 0.654, 0.7817], ["Si", 0.6874, 0.5082, 0.5848], ["O", 0.2972, 0.3668, 0.7752], ["O", 0.0411, 0.4015, 0.896], ["Al", 0.3367, 0.5827, 0.9097], ["O", 0.0543, 0.424, 0.1575], ["Si", 0.4697, 0.1733, 0.0844], ["O", 0.9104, 0.0827, 0.6056], ["Si", 0.0675, 0.5548, 0.2049], ["Al", 0.2029, 0.955, 0.3662], ["Al", 0.9172, 0.9402, 0.6486], ["O", 0.5858, 0.9518, 0.2425], ["Si", 0.1267, 0.5094, 0.462], ["O", 0.1214, 0.7537, 0.6972], ["O", 0.6533, 0.378, 0.6082], ["O", 0.5714, 0.0969, 0.0421], ["O", 0.2328, 0.5952, 0.7888], ["O", 0.7065, 0.9217, 0.9764], ["Si", 0.3524, 0.8428, 0.9737], ["O", 0.6619, 0.0168, 0.5189], ["O", 0.0489, 0.9464, 0.3462], ["Si", 0.8308, 0.8922, 0.0639], ["O", 0.8146, 0.5008, 0.5303], ["O", 0.5988, 0.5582, 0.4819], ["Si", 0.3021, 0.1357, 0.5395], ["O", 0.9636, 0.8518, 0.5318], ["O", 0.2532, 0.0867, 0.4125], ["O", 0.3211, 0.4703, 0.0013], ["O", 0.1525, 0.7675, 0.1447], ["O", 0.2007, 0.5874, 0.5571], ["Al", 0.8503, 0.69, 0.2143], ["Si", 0.2465, 0.0092, 0.1135], ["O", 0.3464, 0.0991, 0.0848], ["O", 0.9544, 0.2097, 0.2519], ["Al", 0.599, 0.6126, 0.8197], ["Al", 0.0348, 0.7438, 0.0358], ["O", 0.9367, 0.8432, 0.9975], ["Al", 0.9266, 0.3244, 0.1437], ["Al", 0.1171, 0.8528, 0.5948], ["Si", 0.7379, 0.44, 0.9231], ["O", 0.4659, 0.8764, 0.0642], ["O", 0.8124, 0.9235, 0.3703], ["O", 0.6386, 0.527, 0.9383], ["O", 0.8529, 0.2795, 0.498], ["Al", 0.5641, 0.0482, 0.6252], ["O", 0.3845, 0.6309, 0.4244], ["O", 0.1978, 0.15, 0.6242], ["Al", 0.0686, 0.1089, 0.6852], ["Al", 0.8444, 0.2402, 0.3452], ["O", 0.9729, 0.6321, 0.1301], ["O", 0.8486, 0.5057, 0.8734], ["O", 0.0059, 0.5626, 0.7301], ["O", 0.4075, 0.4846, 0.5929], ["Al", 0.3255, 0.3352, 0.9221], ["Al", 0.4765, 0.8171, 0.7435], ["O", 0.2438, 0.9156, 0.0065], ["Al", 0.595, 0.9638, 0.0814], ["Al", 0.3793, 0.3473, 0.6572], ["O", 0.4433, 0.5939, 0.8058], ["O", 0.3429, 0.2696, 0.515], ["O", 0.3706, 0.8427, 0.8381], ["O", 0.9036, 0.3709, 0.6998], ["O", 0.3978, 0.7359, 0.6303], ["O", 0.8169, 0.36, 0.2606], ["Si", 0.4592, 0.5286, 0.4639], ["O", 0.7731, 0.5684, 0.2265], ["Al", 0.2185, 0.4092, 0.1042], ["Al", 0.311, 0.3399, 0.3772], ["O", 0.4187, 0.0777, 0.5936], ["O", 0.9346, 0.7494, 0.3296], ["O", 0.8171, 0.8989, 0.7439], ["O", 0.0758, 0.9638, 0.6855], ["O", 0.2073, 0.5684, 0.1614], ["Al", 0.363, 0.7678, 0.4769], ["O", 0.7763, 0.7942, 0.1408], ["Al", 0.9821, 0.1081, 0.14], ["Al", 0.3274, 0.5992, 0.6645], ["O", 0.7466, 0.1353, 0.3765], ["Al", 0.6944, 0.8848, 0.8178], ["O", 0.0508, 0.1689, 0.816], ["Al", 0.7757, 0.1376, 0.544], ["O", 0.2013, 0.2926, 0.0041], ["O", 0.5681, 0.942, 0.7321], ["O", 0.378, 0.74, 0.2267], ["O", 0.3131, 0.3503, 0.2178], ["Si", 0.9546, 0.4599, 0.8025], ["O", 0.4513, 0.8661, 0.4148], ["O", 0.066, 0.5728, 0.3443], ["Si", 0.6333, 0.2917, 0.7143], ["O", 0.2244, 0.8494, 0.4834], ["O", 0.5039, 0.2211, 0.2187], ["O", 0.0239, 0.4327, 0.5148], ["O", 0.0833, 0.6796, 0.9165], ["Si", 0.2673, 0.6974, 0.145], ["O", 0.7886, 0.4013, 0.0602], ["O", 0.2016, 0.4202, 0.4018], ["Al", 0.4414, 0.8754, 0.2617], ["O", 0.4517, 0.4166, 0.3783], ["O", 0.7016, 0.3308, 0.8412], ["Al", 0.6869, 0.9954, 0.3663], ["O", 0.4955, 0.2785, 0.7245], ["O", 0.6057, 0.7588, 0.8184], ["O", 0.3208, 0.7044, 0.0067], ["Si", 0.8993, 0.3989, 0.5606], ["O", 0.5925, 0.4329, 0.1821], ["O", 0.6779, 0.577, 0.7027], ["Si", 0.731, 0.4482, 0.1866], ["O", 0.9645, 0.2254, 0.0384], ["O", 0.2953, 0.947, 0.2389]]}, "run_times": ["r²SCAN and HSE06 on the channel's crystal in our DFT code (4 atoms): 11 s on 16 vCPUs (Intel Xeon).", "melt, quench and vibrations of the glass with PET-MAD, 6 runs (116 atoms): 2,317 to 2,415 s each on 4 vCPUs (AMD EPYC).", "r²SCAN relaxation of the glass in our DFT code, 6 runs (116 atoms): 118 to 211 s each on 16 vCPUs (AMD EPYC, Intel Xeon).", "levels of the glass in our DFT code, once with HSE06 and twice with dielectric-dependent PBE0, 6 runs (116 atoms): 167 to 314 s each on 16 vCPUs (AMD EPYC, Intel Xeon).", "melt and quench of the insulator on the channel with PET-MAD, 10 runs (304 atoms): 1,662 to 3,035 s each on 16 vCPUs (AMD EPYC).", "r²SCAN relaxation of the stack in our DFT code, 10 runs (394 atoms): 287 to 1,329 s each on 16 vCPUs (AMD EPYC, Intel Xeon)."]}